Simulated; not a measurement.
{"formula": "FeNbO4", "space_group": "P2/c", "property": "surface energy and band edges", "of": {"face": "(0 1 0)", "termination": "2 O, with Fe at 0.31 Å beneath it as cut"}, "method": {"name": "r²SCAN+U (U = 2.5 eV on Fe) on a slab, with HSE06 for the band edges that are marked so", "program": "dft", "known_error": "Magnets with a gap are untested, and on ten faces of other crystals ionisation energies were on average 0.8 eV too low in r²SCAN and 0.4 eV off in HSE06, and up to 1.7 and 1.1 too low. No slab in those tests had a U."}, "notes": ["The slab was started in the crystal's magnetic order, and no other was tried at the face.", "The moments are sizes, for each element's outermost atoms, however deep those lie. Each is within a sphere whose radius is about 0.4 of its atom's shortest bond, so a change in that bond at the face changes the value by that alone.", "The cut breaks 17.2 Fe–O (2.10 Å) bonds per nm², for the two new faces together.", "With a U, the d or f electrons at a face may have several states, and no other was sought.", "The slab is bare and stoichiometric. A learned potential (PET-OMat) chose its cut and starting positions, from which r²SCAN+U relaxed it, with its middle held. A reconstruction may have been missed.", "The remaining notes are on the crystal's structure and ground state.", "In our tests on oxides, the gap in r²SCAN with a U missed measured ones by 0.5 eV on average, and was about as often too wide as too narrow.", "r²SCAN+U can choose the wrong magnetic order, or give one to a crystal that really has none."], "structure": {"cell": {"a": 4.667, "b": 5.631, "c": 4.994, "beta": 90.55}, "sites": [["Fe", "2e", 0, 0.1695, 0.25], ["Nb", "2f", 0.5, 0.684, 0.25], ["O", "4g", 0.2315, 0.1153, 0.917], ["O", "4g", 0.275, 0.3873, 0.4237]], "relaxed_in": "r²SCAN+U (U = 2.5 eV on Fe)", "starting_structure": "a measured one from the Crystallography Open Database", "slab": {"atoms": 72, "thickness_A": 16.9, "surface_cell": {"a": 4.99, "b": 9.33, "gamma": 89.5}}}, "values": {"surface_energy_J_per_m2": 0.86, "ionisation_energy_eV": 7.19, "electron_affinity_eV": 4.6, "ionisation_energy_hse06_eV": 7.88, "electron_affinity_hse06_eV": 4.32, "gap_at_face_eV": 2.59, "tensile_surface_stress_averaged_over_directions_N_per_m": 2.0, "outer_atoms_move_out_from_slab_middle_A": {"O": 0.0}, "moment_within_spheres_of_topmost_atoms_μB": {"Fe": 3.79}, "their_moment_within_spheres_in_the_crystal_μB": {"Fe": 3.99}}, "ground_state": {"method": "r²SCAN+U", "program": "dft", "energy_above_hull_meV_per_atom": 0, "magnetic_order": "antiferromagnetic"}, "run_times": {"this_property": ["The learned potential PET-OMat, first guess at the structure, which DFT may not use (24 atoms): 11 s on 4 vCPUs (Intel Xeon).", "The learned potential PET-OMat, screening and relaxations of candidate slabs, 4 runs: from 60 s (at most 96 atoms, 1 face) to 4.7 min (at most 200 atoms, 3 faces) on 16 vCPUs, summing to 10 min.", "r²SCAN+U relaxation in a fixed cell, 6 runs (spin-polarised, cell with vacuum): from 33 s (48 atoms, 8 k-points, 5 steps) to 4.9 min (120 atoms, 6 k-points, 8 steps) on 16 vCPUs (Intel Xeon), summing to 12 min.", "r²SCAN+U single point, 12 runs (spin-polarised): from 13 s (24 atoms, 60 k-points) to 3.4 min (120 atoms, 9 k-points, cell with vacuum) on 16 vCPUs (Intel Xeon), summing to 12 min.", "r²SCAN+U single point with band energies, 3 runs (spin-polarised, cell with vacuum): from 2.7 min (72 atoms, 15 k-points, bands at 22 k-points) to 6.8 min (120 atoms, 9 k-points, bands at 17 k-points) on 16 vCPUs (Intel Xeon), summing to 14 min.", "r²SCAN+U single point with band energies (24 atoms, 36 k-points, bands at 1 k-point, spin-polarised): 28 s on 4 vCPUs (Intel Xeon).", "HSE06 single point with band energies (24 atoms, 36 k-points, bands at 6 k-points, spin-polarised): 68 s on 16 vCPUs (Intel Xeon).", "HSE06 single point, 3 runs (spin-polarised, cell with vacuum): from 2.8 min (48 atoms, 6 k-points) to 4.8 min (72 atoms, 6 k-points) on 16 vCPUs (Intel Xeon), summing to 12 min.", "Together these used 17 vCPU-hours.", "These runs were for 3 cuts of its faces together."]}}